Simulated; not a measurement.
{"series": "Cu in the voids of amorphous conductors", "what_changes": "the host", "about": "These values are gathered from the members' own records, and the series may have further members that aren't given here. A pair of members is compared in the methods that have both. The methods disagree on it if two put it in opposite orders, each by more than any stated margin, and it's otherwise too close to tell if one is within that margin. Signs are counted likewise. A percentage is null where the mean size is within the margin. Agreement between methods doesn't show that they're right.", "quantities": [{"quantity": "the mean solution energy of an extra atom that was put into a void, against its element, in eV", "methods_and_checks": [{"for": ["amorphous Al₆₀Ti₄₀", "amorphous Co₅₀Ta₅₀", "amorphous Co₅₀Ti₅₀", "amorphous Co₅₀Zr₅₀", "amorphous Co₅₅W₄₅", "amorphous Cu₅₀Ta₅₀", "amorphous Cu₅₀Zr₅₀", "amorphous Ni₅₀Ta₅₀", "amorphous Ni₅₀Zr₅₀", "amorphous Ni₅₅W₄₅", "amorphous Ni₆₀Nb₄₀", "amorphous Ru₅₀Ta₅₀", "amorphous Ru₅₀Ti₅₀", "amorphous Ru₅₀Zr₅₀", "amorphous Ru₇₀Ta₃₀", "amorphous Ti₆₀Ni₄₀", "amorphous Zr₆₁Ni₃₉"], "about": "Plane-wave PAW DFT, on paths that a learned potential proposed, in cells of 100 to 120 atoms that learned potentials quenched. The other methods are single points on them, and PBEsol's and RPBE's are scaled to their own volumes. This missed its check. In 16 scored cases in glasses of metals alone, the main method's mean barrier was on average 48% from the measured activation energy of diffusion (Hahn et al., 1987; Dörner and Mehrer, 1991; Sharma et al., 1994; Faupel et al., 2003; Rigoni et al., 2024), and too low in all, where our mark was 20%. So these single hops' barriers and rates shouldn't be taken for those of long-range diffusion. Changes between guests in one glass were off by a mean of 0.18 eV, or 65% of their measured size, and 8 of the 8 over 0.3 eV had the right sign. Ag's mean barrier in CuZr was 32% over a doubtful measurement that we had set aside beforehand. No solution energy was checked. Sites differ, so in nitrides and carbides a case's mean solution energy has a standard error of about 0.24 eV (34% of its typical size), and its mean barrier one of 0.23 eV (18%). In other hosts those are 0.16 eV (26%) and 0.18 eV (16%)."}, {"for": ["amorphous Co₆₉W₁₄P₁₇", "amorphous Fe₄₀Ni₄₀B₂₀", "amorphous Ni₈₀P₂₀", "amorphous Pd₈₀Si₂₀", "amorphous Ru₇₂B₂₈", "amorphous Ru₈₀P₂₀"], "about": "Plane-wave PAW DFT, on paths that a learned potential proposed, in cells of 100 to 120 atoms that learned potentials quenched. The other methods are single points on them, and PBEsol's and RPBE's are scaled to their own volumes. This missed its check. In 16 scored cases in Pd–Cu–Si and Fe–Ni–B glasses, the main method's mean barrier was on average 58% from the measured activation energy of diffusion (as tabulated by Faupel et al., Rev. Mod. Phys., 2003), and too low in all, where our mark was 25%. So these single hops' barriers and rates shouldn't be taken for those of long-range diffusion. Changes between guests in one glass were off by a mean of 0.84 eV, or 95% of their measured size, and 29 of the 45 over 0.3 eV had the right sign. No solution energy was checked. Sites differ, so in nitrides and carbides a case's mean solution energy has a standard error of about 0.24 eV (34% of its typical size), and its mean barrier one of 0.23 eV (18%). In other hosts those are 0.16 eV (26%) and 0.18 eV (16%)."}, {"for": ["amorphous Hf₄₁Si₁₁N₄₈", "amorphous MoN", "amorphous Mo₂C", "amorphous Mo₃₆Si₁₈N₄₆", "amorphous NbN", "amorphous Ru₃₇Ta₃₇N₂₆", "amorphous Ru₄₆W₂₈N₂₆", "amorphous TaB₂", "amorphous TaC", "amorphous TaN", "amorphous Ta₂N", "amorphous Ta₃₆Si₁₄N₅₀", "amorphous Ta₃₉Al₁₄N₄₇", "amorphous Ta₄N", "amorphous Ta₄N₅", "amorphous Ta₄₀W₃₅Si₂₅", "amorphous Ta₅₀C₂₅N₂₅", "amorphous Ta₅₀N₃₂O₁₈", "amorphous Ta₅₀Si₂₀N₃₀", "amorphous Ta₇₅Si₂₅", "amorphous TiB₂", "amorphous TiN", "amorphous TiSi", "amorphous Ti₃₅Si₂₂N₄₃", "amorphous Ti₃₇Al₂₇C₃₆", "amorphous Ti₃₈B₂₅N₃₇", "amorphous Ti₄₂C₁₇N₄₁", "amorphous Ti₄₂Si₈N₅₀", "amorphous Ti₄₇N₃₃O₂₀", "amorphous VN", "amorphous WN", "amorphous WSi₂", "amorphous W₂C", "amorphous W₂N", "amorphous W₃₆Si₁₄N₅₀", "amorphous W₃₉Si₂₃N₃₈", "amorphous W₄N", "amorphous W₅₀Si₂₀N₃₀", "amorphous W₆₄B₂₀N₁₆", "amorphous ZrB₂", "amorphous Zr₄₁Si₁₁N₄₈"], "about": "Plane-wave PAW DFT, on paths that a learned potential proposed, in cells of 100 to 120 atoms that learned potentials quenched. The other methods are single points on them, and PBEsol's and RPBE's are scaled to their own volumes. This missed its check. It rests on three loose measurements of Cu's activation energy, with a mark of 25% on average. The last probably includes the energy of solution, and our mean top over the element is 58% under it. We found no value that we could use for amorphous Ta–N, Ta–Si–N, Ti–Si–N, W–N or a carbide. In 32 scored cases in metallic glasses the same barrier was on average 53% off, and too low in all. So these single hops' barriers and rates shouldn't be taken for those of long-range diffusion. No solution energy was checked. Sites differ, so in nitrides and carbides a case's mean solution energy has a standard error of about 0.24 eV (34% of its typical size), and its mean barrier one of 0.23 eV (18%). In other hosts those are 0.16 eV (26%) and 0.18 eV (16%)."}], "members": [{"member": "amorphous Al₆₀Ti₄₀"}, {"member": "amorphous Co₅₀Ta₅₀"}, {"member": "amorphous Co₅₀Ti₅₀"}, {"member": "amorphous Co₅₀Zr₅₀"}, {"member": "amorphous Co₅₅W₄₅"}, {"member": "amorphous Co₆₉W₁₄P₁₇"}, {"member": "amorphous Cu₅₀Ta₅₀", "note": "In 1 of 6 places it took a host atom's site.", "RPBE": 0.56}, {"member": "amorphous Cu₅₀Zr₅₀", "note": "Its record has doubts on 1 of 6 places.", "r²SCAN": 0.03, "RPBE": 0.05}, {"member": "amorphous Fe₄₀Ni₄₀B₂₀"}, {"member": "amorphous Hf₄₁Si₁₁N₄₈", "note": "In 1 of 6 places it took a host atom's site. Its record has doubts on 3 of 6 places.", "r²SCAN": 0.48, "PBEsol": 0.36, "RPBE": 0.58}, {"member": "amorphous MoN", "note": "Its record has doubts on 1 of 6 places.", "PBEsol": 0.52}, {"member": "amorphous Mo₂C", "note": "In 1 of 6 places it took a host atom's site.", "RPBE": 1.27}, {"member": "amorphous Mo₃₆Si₁₈N₄₆"}, {"member": "amorphous NbN", "note": "In 2 of 6 places it took a host atom's site. Its record has doubts on 4 of 6 places.", "r²SCAN": 0.52, "PBEsol": 0.24}, {"member": "amorphous Ni₅₀Ta₅₀", "note": "In 4 of 6 places it took a host atom's site. Its record has doubts on 1 of 6 places.", "RPBE": 0.66}, {"member": "amorphous Ni₅₀Zr₅₀", "r²SCAN": 0.15, "RPBE": 0.15}, {"member": "amorphous Ni₅₅W₄₅", "note": "In 4 of 6 places it took a host atom's site.", "PBEsol": 0.15, "RPBE": 0.24}, {"member": "amorphous Ni₆₀Nb₄₀", "note": "In 3 of 6 places it took a host atom's site. Its record has doubts on 1 of 6 places."}, {"member": "amorphous Ni₈₀P₂₀"}, {"member": "amorphous Pd₈₀Si₂₀", "note": "Its record has doubts on 1 of 6 places.", "r²SCAN": 0.37, "PBEsol": 0.31, "RPBE": 0.34}, {"member": "amorphous Ru₃₇Ta₃₇N₂₆", "note": "Its record has doubts on 1 of 6 places.", "PBEsol": 1.06, "RPBE": 1.21}, {"member": "amorphous Ru₄₆W₂₈N₂₆", "note": "Its record has doubts on 1 of 6 places.", "r²SCAN": 0.22, "PBEsol": 0.12, "RPBE": 0.37}, {"member": "amorphous Ru₅₀Ta₅₀", "note": "In 1 of 6 places it took a host atom's site.", "PBEsol": 0.35, "RPBE": 0.41}, {"member": "amorphous Ru₅₀Ti₅₀", "note": "In 1 of 6 places it took a host atom's site. Its record has doubts on 2 of 6 places.", "r²SCAN": 0.35, "PBEsol": 0.24}, {"member": "amorphous Ru₅₀Zr₅₀", "note": "In 1 of 6 places it took a host atom's site.", "PBEsol": 0.05, "RPBE": 0.11}, {"member": "amorphous Ru₇₀Ta₃₀", "note": "In 3 of 6 places it took a host atom's site.", "r²SCAN": 0.41, "PBEsol": 0.32}, {"member": "amorphous Ru₇₂B₂₈", "note": "In 3 of 6 places it took a host atom's site.", "r²SCAN": 1.06, "PBEsol": 1.03, "RPBE": 1.07}, {"member": "amorphous Ru₈₀P₂₀", "note": "In 1 of 6 places it took a host atom's site. Its record has doubts on 3 of 6 places.", "r²SCAN": 0.75, "PBEsol": 0.66, "RPBE": 0.75}, {"member": "amorphous TaB₂", "note": "In 1 of 6 places it took a host atom's site. Its record has doubts on 1 of 6 places.", "PBEsol": 0.37, "RPBE": 0.66}, {"member": "amorphous TaC", "note": "Its record has doubts on 3 of 6 places.", "r²SCAN": 0.0, "PBEsol": -0.31, "RPBE": 0.05}, {"member": "amorphous TaN", "PBEsol": 0.78, "RPBE": 1.17}, {"member": "amorphous Ta₂N", "note": "In 1 of 6 places it took a host atom's site. Its record has doubts on 2 of 6 places.", "PBEsol": -0.12, "RPBE": 0.11}, {"member": "amorphous Ta₃₆Si₁₄N₅₀", "note": "Its record has doubts on 4 of 6 places.", "PBEsol": 0.55, "RPBE": 0.88}, {"member": "amorphous Ta₃₉Al₁₄N₄₇"}, {"member": "amorphous Ta₄N", "r²SCAN": -0.25}, {"member": "amorphous Ta₄N₅", "note": "Its record has doubts on 2 of 6 places.", "PBEsol": 0.77, "RPBE": 1.14}, {"member": "amorphous Ta₄₀W₃₅Si₂₅", "note": "Its record has doubts on 3 of 6 places.", "r²SCAN": 0.42, "PBEsol": 0.35, "RPBE": 0.5}, {"member": "amorphous Ta₅₀C₂₅N₂₅", "PBEsol": 0.44, "RPBE": 0.75}, {"member": "amorphous Ta₅₀N₃₂O₁₈", "note": "Its record has doubts on 1 of 6 places.", "PBEsol": 0.86, "RPBE": 1.12}, {"member": "amorphous Ta₅₀Si₂₀N₃₀"}, {"member": "amorphous Ta₇₅Si₂₅", "note": "Its record has doubts on 1 of 6 places.", "RPBE": 0.8}, {"member": "amorphous TiB₂", "note": "In 2 of 6 places it took a host atom's site. Its record has doubts on 4 of 6 places.", "r²SCAN": 0.0, "PBEsol": -0.21, "RPBE": 0.05}, {"member": "amorphous TiN", "note": "Its record has doubts on 1 of 4 places.", "r²SCAN": 1.27, "PBEsol": 1.0, "RPBE": 1.38}, {"member": "amorphous TiSi", "note": "In 1 of 6 places it took a host atom's site. Its record has doubts on 1 of 6 places.", "r²SCAN": -0.01, "PBEsol": -0.01, "RPBE": 0.04}, {"member": "amorphous Ti₃₅Si₂₂N₄₃"}, {"member": "amorphous Ti₃₇Al₂₇C₃₆", "note": "Its record has doubts on 2 of 6 places.", "r²SCAN": -0.05, "PBEsol": -0.14, "RPBE": 0.01}, {"member": "amorphous Ti₃₈B₂₅N₃₇", "note": "Its record has doubts on 1 of 6 places.", "r²SCAN": 0.82, "PBEsol": 0.49, "RPBE": 0.94}, {"member": "amorphous Ti₄₂C₁₇N₄₁", "PBEsol": 0.43, "RPBE": 0.82}, {"member": "amorphous Ti₄₂Si₈N₅₀", "r²SCAN": 0.69, "PBEsol": 0.47}, {"member": "amorphous Ti₄₇N₃₃O₂₀", "note": "Its record has doubts on 1 of 6 places.", "PBEsol": 1.28, "RPBE": 1.66}, {"member": "amorphous Ti₆₀Ni₄₀"}, {"member": "amorphous VN"}, {"member": "amorphous WN", "note": "Its record has doubts on 1 of 6 places."}, {"member": "amorphous WSi₂", "note": "In 1 of 6 places it took a host atom's site. Its record has doubts on 2 of 6 places.", "r²SCAN": -0.08, "PBEsol": -0.21, "RPBE": -0.07}, {"member": "amorphous W₂C", "note": "Its record has doubts on 3 of 6 places."}, {"member": "amorphous W₂N", "note": "Its record has doubts on 2 of 6 places.", "PBEsol": 0.46, "RPBE": 0.77}, {"member": "amorphous W₃₆Si₁₄N₅₀", "note": "Its record has doubts on 2 of 6 places.", "r²SCAN": 0.49, "PBEsol": 0.36, "RPBE": 0.74}, {"member": "amorphous W₃₉Si₂₃N₃₈", "RPBE": 0.42}, {"member": "amorphous W₄N", "note": "Its record has doubts on 1 of 6 places.", "PBEsol": 1.16, "RPBE": 1.32}, {"member": "amorphous W₅₀Si₂₀N₃₀", "note": "In 1 of 6 places it took a host atom's site. Its record has doubts on 2 of 6 places.", "r²SCAN": 0.46, "PBEsol": 0.34, "RPBE": 0.52}, {"member": "amorphous W₆₄B₂₀N₁₆", "note": "Its record has doubts on 1 of 6 places.", "r²SCAN": 0.52, "PBEsol": 0.44}, {"member": "amorphous ZrB₂", "r²SCAN": 0.12, "PBEsol": -0.08}, {"member": "amorphous Zr₄₁Si₁₁N₄₈", "note": "Its record has doubts on 1 of 6 places.", "r²SCAN": 0.55, "PBEsol": 0.35, "RPBE": 0.66}, {"member": "amorphous Zr₆₁Ni₃₉", "note": "Its record has doubts on 1 of 6 places.", "PBEsol": 0.12, "RPBE": 0.14}]}, {"quantity": "the mean barrier of the lowest single hop that was found from where it came to rest, in eV", "methods_and_checks": [{"for": ["amorphous Al₆₀Ti₄₀", "amorphous Co₅₀Ta₅₀", "amorphous Co₅₀Ti₅₀", "amorphous Co₅₀Zr₅₀", "amorphous Co₅₅W₄₅", "amorphous Cu₅₀Ta₅₀", "amorphous Cu₅₀Zr₅₀", "amorphous Ni₅₀Ta₅₀", "amorphous Ni₅₀Zr₅₀", "amorphous Ni₅₅W₄₅", "amorphous Ni₆₀Nb₄₀", "amorphous Ru₅₀Ta₅₀", "amorphous Ru₅₀Ti₅₀", "amorphous Ru₅₀Zr₅₀", "amorphous Ru₇₀Ta₃₀", "amorphous Ti₆₀Ni₄₀", "amorphous Zr₆₁Ni₃₉"], "about": "Plane-wave PAW DFT, on paths that a learned potential proposed, in cells of 100 to 120 atoms that learned potentials quenched. The other methods are single points on them, and PBEsol's and RPBE's are scaled to their own volumes. This missed its check. In 16 scored cases in glasses of metals alone, the main method's mean barrier was on average 48% from the measured activation energy of diffusion (Hahn et al., 1987; Dörner and Mehrer, 1991; Sharma et al., 1994; Faupel et al., 2003; Rigoni et al., 2024), and too low in all, where our mark was 20%. So these single hops' barriers and rates shouldn't be taken for those of long-range diffusion. Changes between guests in one glass were off by a mean of 0.18 eV, or 65% of their measured size, and 8 of the 8 over 0.3 eV had the right sign. Ag's mean barrier in CuZr was 32% over a doubtful measurement that we had set aside beforehand. No solution energy was checked. Sites differ, so in nitrides and carbides a case's mean solution energy has a standard error of about 0.24 eV (34% of its typical size), and its mean barrier one of 0.23 eV (18%). In other hosts those are 0.16 eV (26%) and 0.18 eV (16%)."}, {"for": ["amorphous Co₆₉W₁₄P₁₇", "amorphous Fe₄₀Ni₄₀B₂₀", "amorphous Ni₈₀P₂₀", "amorphous Pd₈₀Si₂₀", "amorphous Ru₇₂B₂₈", "amorphous Ru₈₀P₂₀"], "about": "Plane-wave PAW DFT, on paths that a learned potential proposed, in cells of 100 to 120 atoms that learned potentials quenched. The other methods are single points on them, and PBEsol's and RPBE's are scaled to their own volumes. This missed its check. In 16 scored cases in Pd–Cu–Si and Fe–Ni–B glasses, the main method's mean barrier was on average 58% from the measured activation energy of diffusion (as tabulated by Faupel et al., Rev. Mod. Phys., 2003), and too low in all, where our mark was 25%. So these single hops' barriers and rates shouldn't be taken for those of long-range diffusion. Changes between guests in one glass were off by a mean of 0.84 eV, or 95% of their measured size, and 29 of the 45 over 0.3 eV had the right sign. No solution energy was checked. Sites differ, so in nitrides and carbides a case's mean solution energy has a standard error of about 0.24 eV (34% of its typical size), and its mean barrier one of 0.23 eV (18%). In other hosts those are 0.16 eV (26%) and 0.18 eV (16%)."}, {"for": ["amorphous Hf₄₁Si₁₁N₄₈", "amorphous MoN", "amorphous Mo₂C", "amorphous Mo₃₆Si₁₈N₄₆", "amorphous NbN", "amorphous Ru₃₇Ta₃₇N₂₆", "amorphous Ru₄₆W₂₈N₂₆", "amorphous TaB₂", "amorphous TaC", "amorphous TaN", "amorphous Ta₂N", "amorphous Ta₃₆Si₁₄N₅₀", "amorphous Ta₃₉Al₁₄N₄₇", "amorphous Ta₄N", "amorphous Ta₄N₅", "amorphous Ta₄₀W₃₅Si₂₅", "amorphous Ta₅₀C₂₅N₂₅", "amorphous Ta₅₀N₃₂O₁₈", "amorphous Ta₅₀Si₂₀N₃₀", "amorphous Ta₇₅Si₂₅", "amorphous TiB₂", "amorphous TiN", "amorphous TiSi", "amorphous Ti₃₅Si₂₂N₄₃", "amorphous Ti₃₇Al₂₇C₃₆", "amorphous Ti₃₈B₂₅N₃₇", "amorphous Ti₄₂C₁₇N₄₁", "amorphous Ti₄₂Si₈N₅₀", "amorphous Ti₄₇N₃₃O₂₀", "amorphous VN", "amorphous WN", "amorphous WSi₂", "amorphous W₂C", "amorphous W₂N", "amorphous W₃₆Si₁₄N₅₀", "amorphous W₃₉Si₂₃N₃₈", "amorphous W₄N", "amorphous W₅₀Si₂₀N₃₀", "amorphous W₆₄B₂₀N₁₆", "amorphous ZrB₂", "amorphous Zr₄₁Si₁₁N₄₈"], "about": "Plane-wave PAW DFT, on paths that a learned potential proposed, in cells of 100 to 120 atoms that learned potentials quenched. The other methods are single points on them, and PBEsol's and RPBE's are scaled to their own volumes. This missed its check. It rests on three loose measurements of Cu's activation energy, with a mark of 25% on average. The last probably includes the energy of solution, and our mean top over the element is 58% under it. We found no value that we could use for amorphous Ta–N, Ta–Si–N, Ti–Si–N, W–N or a carbide. In 32 scored cases in metallic glasses the same barrier was on average 53% off, and too low in all. So these single hops' barriers and rates shouldn't be taken for those of long-range diffusion. No solution energy was checked. Sites differ, so in nitrides and carbides a case's mean solution energy has a standard error of about 0.24 eV (34% of its typical size), and its mean barrier one of 0.23 eV (18%). In other hosts those are 0.16 eV (26%) and 0.18 eV (16%)."}], "members": [{"member": "amorphous Al₆₀Ti₄₀"}, {"member": "amorphous Co₅₀Ta₅₀"}, {"member": "amorphous Co₅₀Ti₅₀"}, {"member": "amorphous Co₅₀Zr₅₀"}, {"member": "amorphous Co₅₅W₄₅"}, {"member": "amorphous Co₆₉W₁₄P₁₇"}, {"member": "amorphous Cu₅₀Ta₅₀", "note": "In 1 of 6 places it took a host atom's site.", "r²SCAN": 0.92, "PBEsol": 0.93, "RPBE": 0.81}, {"member": "amorphous Cu₅₀Zr₅₀", "note": "Its record has doubts on 1 of 6 places.", "PBEsol": 0.73}, {"member": "amorphous Fe₄₀Ni₄₀B₂₀"}, {"member": "amorphous Hf₄₁Si₁₁N₄₈", "note": "In 1 of 6 places it took a host atom's site. Its record has doubts on 3 of 6 places.", "r²SCAN": 0.96, "PBEsol": 0.92}, {"member": "amorphous MoN", "note": "Its record has doubts on 1 of 6 places.", "r²SCAN": 1.0, "PBEsol": 0.96}, {"member": "amorphous Mo₂C", "note": "In 1 of 6 places it took a host atom's site.", "r²SCAN": 1.42, "RPBE": 1.34}, {"member": "amorphous Mo₃₆Si₁₈N₄₆"}, {"member": "amorphous NbN", "note": "In 2 of 6 places it took a host atom's site. Its record has doubts on 4 of 6 places.", "r²SCAN": 2.08, "PBEsol": 2.1, "RPBE": 1.9}, {"member": "amorphous Ni₅₀Ta₅₀", "note": "In 4 of 6 places it took a host atom's site. Its record has doubts on 1 of 6 places.", "r²SCAN": 1.45, "PBEsol": 1.43, "RPBE": 1.33}, {"member": "amorphous Ni₅₀Zr₅₀", "r²SCAN": 0.72}, {"member": "amorphous Ni₅₅W₄₅", "note": "In 4 of 6 places it took a host atom's site.", "PBEsol": 1.9, "RPBE": 1.73}, {"member": "amorphous Ni₆₀Nb₄₀", "note": "In 3 of 6 places it took a host atom's site. Its record has doubts on 1 of 6 places.", "r²SCAN": 1.16, "PBEsol": 1.17, "RPBE": 1.07}, {"member": "amorphous Ni₈₀P₂₀"}, {"member": "amorphous Pd₈₀Si₂₀", "note": "Its record has doubts on 1 of 6 places.", "r²SCAN": 0.86, "PBEsol": 0.97, "RPBE": 0.8}, {"member": "amorphous Ru₃₇Ta₃₇N₂₆", "note": "Its record has doubts on 1 of 6 places.", "r²SCAN": 0.99, "PBEsol": 0.95, "RPBE": 1.0}, {"member": "amorphous Ru₄₆W₂₈N₂₆", "note": "Its record has doubts on 1 of 6 places."}, {"member": "amorphous Ru₅₀Ta₅₀", "note": "In 1 of 6 places it took a host atom's site.", "r²SCAN": 1.16, "PBEsol": 1.15, "RPBE": 1.03}, {"member": "amorphous Ru₅₀Ti₅₀", "note": "In 1 of 6 places it took a host atom's site. Its record has doubts on 2 of 6 places.", "r²SCAN": 0.91, "PBEsol": 0.97, "RPBE": 0.88}, {"member": "amorphous Ru₅₀Zr₅₀", "note": "In 1 of 6 places it took a host atom's site.", "PBEsol": 0.66, "RPBE": 0.62}, {"member": "amorphous Ru₇₀Ta₃₀", "note": "In 3 of 6 places it took a host atom's site.", "PBEsol": 1.43}, {"member": "amorphous Ru₇₂B₂₈", "note": "In 3 of 6 places it took a host atom's site.", "r²SCAN": 1.58, "PBEsol": 1.71, "RPBE": 1.51}, {"member": "amorphous Ru₈₀P₂₀", "note": "In 1 of 6 places it took a host atom's site. Its record has doubts on 3 of 6 places.", "PBEsol": 1.16}, {"member": "amorphous TaB₂", "note": "In 1 of 6 places it took a host atom's site. Its record has doubts on 1 of 6 places.", "r²SCAN": 1.78, "RPBE": 1.68}, {"member": "amorphous TaC", "note": "Its record has doubts on 3 of 6 places.", "r²SCAN": 1.22, "PBEsol": 1.21, "RPBE": 1.16}, {"member": "amorphous TaN", "r²SCAN": 1.7, "PBEsol": 1.71, "RPBE": 1.5}, {"member": "amorphous Ta₂N", "note": "In 1 of 6 places it took a host atom's site. Its record has doubts on 2 of 6 places.", "r²SCAN": 1.77, "RPBE": 1.66}, {"member": "amorphous Ta₃₆Si₁₄N₅₀", "note": "Its record has doubts on 4 of 6 places.", "r²SCAN": 1.03, "PBEsol": 0.95, "RPBE": 0.89}, {"member": "amorphous Ta₃₉Al₁₄N₄₇", "r²SCAN": 1.15, "PBEsol": 1.15}, {"member": "amorphous Ta₄N", "r²SCAN": 2.08, "PBEsol": 2.04, "RPBE": 1.93}, {"member": "amorphous Ta₄N₅", "note": "Its record has doubts on 2 of 6 places.", "r²SCAN": 1.07, "PBEsol": 0.93, "RPBE": 0.95}, {"member": "amorphous Ta₄₀W₃₅Si₂₅", "note": "Its record has doubts on 3 of 6 places.", "PBEsol": 1.17, "RPBE": 1.11}, {"member": "amorphous Ta₅₀C₂₅N₂₅", "r²SCAN": 1.47, "RPBE": 1.38}, {"member": "amorphous Ta₅₀N₃₂O₁₈", "note": "Its record has doubts on 1 of 6 places.", "r²SCAN": 0.97, "PBEsol": 0.89, "RPBE": 0.94}, {"member": "amorphous Ta₅₀Si₂₀N₃₀", "note": "In 2 of 6 places it took a host atom's site.", "r²SCAN": 0.92, "PBEsol": 0.94, "RPBE": 0.81}, {"member": "amorphous Ta₇₅Si₂₅", "note": "Its record has doubts on 1 of 6 places.", "r²SCAN": 0.97, "PBEsol": 0.93}, {"member": "amorphous TiB₂", "note": "In 2 of 6 places it took a host atom's site. Its record has doubts on 4 of 6 places.", "r²SCAN": 1.81, "PBEsol": 1.92, "RPBE": 1.69}, {"member": "amorphous TiN", "note": "Its record has doubts on 1 of 4 places.", "r²SCAN": 1.23, "PBEsol": 1.28, "RPBE": 1.07}, {"member": "amorphous TiSi", "note": "In 1 of 6 places it took a host atom's site. Its record has doubts on 1 of 6 places.", "PBEsol": 1.4, "RPBE": 1.27}, {"member": "amorphous Ti₃₅Si₂₂N₄₃"}, {"member": "amorphous Ti₃₇Al₂₇C₃₆", "note": "Its record has doubts on 2 of 6 places.", "r²SCAN": 1.0, "PBEsol": 1.08, "RPBE": 0.92}, {"member": "amorphous Ti₃₈B₂₅N₃₇", "note": "Its record has doubts on 1 of 6 places.", "r²SCAN": 1.08, "PBEsol": 1.13, "RPBE": 1.05}, {"member": "amorphous Ti₄₂C₁₇N₄₁"}, {"member": "amorphous Ti₄₂Si₈N₅₀", "PBEsol": 1.07, "RPBE": 1.0}, {"member": "amorphous Ti₄₇N₃₃O₂₀", "note": "Its record has doubts on 1 of 6 places.", "r²SCAN": 0.91, "PBEsol": 0.86, "RPBE": 0.84}, {"member": "amorphous Ti₆₀Ni₄₀"}, {"member": "amorphous VN"}, {"member": "amorphous WN", "note": "Its record has doubts on 1 of 6 places.", "PBEsol": 0.98, "RPBE": 0.88}, {"member": "amorphous WSi₂", "note": "In 1 of 6 places it took a host atom's site. Its record has doubts on 2 of 6 places.", "r²SCAN": 0.69}, {"member": "amorphous W₂C", "note": "Its record has doubts on 3 of 6 places.", "r²SCAN": 1.7, "PBEsol": 1.81, "RPBE": 1.58}, {"member": "amorphous W₂N", "note": "Its record has doubts on 2 of 6 places.", "r²SCAN": 1.11, "PBEsol": 1.11, "RPBE": 0.98}, {"member": "amorphous W₃₆Si₁₄N₅₀", "note": "Its record has doubts on 2 of 6 places.", "PBEsol": 0.79, "RPBE": 0.73}, {"member": "amorphous W₃₉Si₂₃N₃₈", "r²SCAN": 0.85, "PBEsol": 0.89}, {"member": "amorphous W₄N", "note": "Its record has doubts on 1 of 6 places.", "RPBE": 1.43}, {"member": "amorphous W₅₀Si₂₀N₃₀", "note": "In 1 of 6 places it took a host atom's site. Its record has doubts on 2 of 6 places.", "r²SCAN": 1.13, "PBEsol": 1.12, "RPBE": 1.03}, {"member": "amorphous W₆₄B₂₀N₁₆", "note": "Its record has doubts on 1 of 6 places.", "r²SCAN": 1.75, "PBEsol": 1.75, "RPBE": 1.63}, {"member": "amorphous ZrB₂", "r²SCAN": 1.86, "PBEsol": 2.03, "RPBE": 1.79}, {"member": "amorphous Zr₄₁Si₁₁N₄₈", "note": "Its record has doubts on 1 of 6 places.", "PBEsol": 0.69, "RPBE": 0.62}, {"member": "amorphous Zr₆₁Ni₃₉", "note": "Its record has doubts on 1 of 6 places.", "r²SCAN": 0.54, "PBEsol": 0.57, "RPBE": 0.5}]}, {"quantity": "the mean energy at that hop's top, against the guest's element, in eV", "methods_and_checks": [{"for": ["amorphous Al₆₀Ti₄₀", "amorphous Co₅₀Ta₅₀", "amorphous Co₅₀Ti₅₀", "amorphous Co₅₀Zr₅₀", "amorphous Co₅₅W₄₅", "amorphous Cu₅₀Ta₅₀", "amorphous Cu₅₀Zr₅₀", "amorphous Ni₅₀Ta₅₀", "amorphous Ni₅₀Zr₅₀", "amorphous Ni₅₅W₄₅", "amorphous Ni₆₀Nb₄₀", "amorphous Ru₅₀Ta₅₀", "amorphous Ru₅₀Ti₅₀", "amorphous Ru₅₀Zr₅₀", "amorphous Ru₇₀Ta₃₀", "amorphous Ti₆₀Ni₄₀", "amorphous Zr₆₁Ni₃₉"], "about": "Plane-wave PAW DFT, on paths that a learned potential proposed, in cells of 100 to 120 atoms that learned potentials quenched. The other methods are single points on them, and PBEsol's and RPBE's are scaled to their own volumes. This missed its check. In 16 scored cases in glasses of metals alone, the main method's mean barrier was on average 48% from the measured activation energy of diffusion (Hahn et al., 1987; Dörner and Mehrer, 1991; Sharma et al., 1994; Faupel et al., 2003; Rigoni et al., 2024), and too low in all, where our mark was 20%. So these single hops' barriers and rates shouldn't be taken for those of long-range diffusion. Changes between guests in one glass were off by a mean of 0.18 eV, or 65% of their measured size, and 8 of the 8 over 0.3 eV had the right sign. Ag's mean barrier in CuZr was 32% over a doubtful measurement that we had set aside beforehand. No solution energy was checked. Sites differ, so in nitrides and carbides a case's mean solution energy has a standard error of about 0.24 eV (34% of its typical size), and its mean barrier one of 0.23 eV (18%). In other hosts those are 0.16 eV (26%) and 0.18 eV (16%)."}, {"for": ["amorphous Co₆₉W₁₄P₁₇", "amorphous Fe₄₀Ni₄₀B₂₀", "amorphous Ni₈₀P₂₀", "amorphous Pd₈₀Si₂₀", "amorphous Ru₇₂B₂₈", "amorphous Ru₈₀P₂₀"], "about": "Plane-wave PAW DFT, on paths that a learned potential proposed, in cells of 100 to 120 atoms that learned potentials quenched. The other methods are single points on them, and PBEsol's and RPBE's are scaled to their own volumes. This missed its check. In 16 scored cases in Pd–Cu–Si and Fe–Ni–B glasses, the main method's mean barrier was on average 58% from the measured activation energy of diffusion (as tabulated by Faupel et al., Rev. Mod. Phys., 2003), and too low in all, where our mark was 25%. So these single hops' barriers and rates shouldn't be taken for those of long-range diffusion. Changes between guests in one glass were off by a mean of 0.84 eV, or 95% of their measured size, and 29 of the 45 over 0.3 eV had the right sign. No solution energy was checked. Sites differ, so in nitrides and carbides a case's mean solution energy has a standard error of about 0.24 eV (34% of its typical size), and its mean barrier one of 0.23 eV (18%). In other hosts those are 0.16 eV (26%) and 0.18 eV (16%)."}, {"for": ["amorphous Hf₄₁Si₁₁N₄₈", "amorphous MoN", "amorphous Mo₂C", "amorphous Mo₃₆Si₁₈N₄₆", "amorphous NbN", "amorphous Ru₃₇Ta₃₇N₂₆", "amorphous Ru₄₆W₂₈N₂₆", "amorphous TaB₂", "amorphous TaC", "amorphous TaN", "amorphous Ta₂N", "amorphous Ta₃₆Si₁₄N₅₀", "amorphous Ta₃₉Al₁₄N₄₇", "amorphous Ta₄N", "amorphous Ta₄N₅", "amorphous Ta₄₀W₃₅Si₂₅", "amorphous Ta₅₀C₂₅N₂₅", "amorphous Ta₅₀N₃₂O₁₈", "amorphous Ta₅₀Si₂₀N₃₀", "amorphous Ta₇₅Si₂₅", "amorphous TiB₂", "amorphous TiN", "amorphous TiSi", "amorphous Ti₃₅Si₂₂N₄₃", "amorphous Ti₃₇Al₂₇C₃₆", "amorphous Ti₃₈B₂₅N₃₇", "amorphous Ti₄₂C₁₇N₄₁", "amorphous Ti₄₂Si₈N₅₀", "amorphous Ti₄₇N₃₃O₂₀", "amorphous VN", "amorphous WN", "amorphous WSi₂", "amorphous W₂C", "amorphous W₂N", "amorphous W₃₆Si₁₄N₅₀", "amorphous W₃₉Si₂₃N₃₈", "amorphous W₄N", "amorphous W₅₀Si₂₀N₃₀", "amorphous W₆₄B₂₀N₁₆", "amorphous ZrB₂", "amorphous Zr₄₁Si₁₁N₄₈"], "about": "Plane-wave PAW DFT, on paths that a learned potential proposed, in cells of 100 to 120 atoms that learned potentials quenched. The other methods are single points on them, and PBEsol's and RPBE's are scaled to their own volumes. This missed its check. It rests on three loose measurements of Cu's activation energy, with a mark of 25% on average. The last probably includes the energy of solution, and our mean top over the element is 58% under it. We found no value that we could use for amorphous Ta–N, Ta–Si–N, Ti–Si–N, W–N or a carbide. In 32 scored cases in metallic glasses the same barrier was on average 53% off, and too low in all. So these single hops' barriers and rates shouldn't be taken for those of long-range diffusion. No solution energy was checked. Sites differ, so in nitrides and carbides a case's mean solution energy has a standard error of about 0.24 eV (34% of its typical size), and its mean barrier one of 0.23 eV (18%). In other hosts those are 0.16 eV (26%) and 0.18 eV (16%)."}]}]}